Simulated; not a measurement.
{"formula": "MgBeS2", "space_group": "I-42d", "property": "piezoelectric response", "method": {"name": "r²SCAN, from the Berry phases and stresses of strained cells, the Born charges and the vibrations at Γ, at 0 K", "program": "dft", "known_error": "In our tests of r²SCAN on three crystals like wurtzite, d₃₃ was 2 to 20% from the measured one, and a soft crystal's coefficients, or those whose electrons' and atoms' parts largely cancel, can be much further off."}, "notes": ["The coefficients are the independent ones of one domain, in Voigt's notation, with x along a and y in the plane of a and b. e is for a held strain, and d for a free crystal.", "The remaining notes are on the crystal's structure and ground state.", "The gap in r²SCAN is typically 20 to 30% too narrow, by our tests."], "caution": "Some of these results are doubtful; see the notes after them.", "values": {"largest_longitudinal_e_C_per_m2": 0.19, "largest_longitudinal_d_pC_per_N": 2.1, "largest_shear_d_pC_per_N": 7.2, "size_of_hydrostatic_d_pC_per_N": 0.0, "largest_longitudinal_g_mV_m_per_N": 32.8, "largest_thickness_coupling_k2_percent": 0.4, "largest_shear_thickness_coupling_k2_percent": 1.3, "largest_clamped_film_e31f_C_per_m2": 0.3, "largest_harvesting_figure_GPa": 1.4, "e_C_per_m2": {"e14": 0.1, "e36": 0.3}, "d_pC_per_N": {"d14": 1.9, "d36": 7.2}, "elastic_constants_GPa": {"C11": 118, "C12": 57.9, "C13": 62.1, "C33": 89.9, "C44": 52.1, "C66": 42.5}}, "structure": {"cell": {"a": 5.361, "c": 10.105}, "sites": [["Mg", "4a", 0, 0, 0], ["Be", "4b", 0, 0, 0.5], ["S", "8d", 0.2986, 0.25, 0.125]], "relaxed_in": "r²SCAN", "starting_structure": "a calculated one from the Alexandria database"}, "ground_state": {"method": "r²SCAN", "program": "dft", "energy_above_hull_meV_per_atom": 63, "magnetic_order": "none"}, "notes_on_the_results": {"notes": ["The longitudinal e is largest in size along (x, y, z) = (0.58, 0.58, 0.58), at +0.19 C/m². Of that, −0.58 comes from the electrons with the atoms held, and +0.77 from the atoms' shifts.", "A plate's most nearly longitudinal thickness vibration has a coupling k² of up to 0.4%, with the plate's normal along (x, y, z) = (0.56, 0.56, 0.60). Along it, the static permittivity with the cell held is 7.2, and the stiffness against stretching is 142 GPa. A shear thickness vibration's k² is up to 1.3%, with the normal along (x, y, z) = (0.73, 0.00, 0.69). Its motion is along (x, y, z) = (0.00, 1.00, 0.00), with an e of 0.20 C/m² in size and a stiffness at zero field of 47.0 GPa. The static permittivity along that normal is 7.2.", "In a film that its substrate holds in the plane, the transverse coefficient e₃₁,f, which is the charge on its faces for a stretch in the plane, is up to 0.30 C/m² in size, with the film's normal along c. With that normal, e₃₁,f is −0.30 C/m² for a stretch along (x, y, z) = (0.71, −0.71, 0.00), against +0.30 for one across that. Of the −0.30, +0.50 comes from the electrons with the atoms held, and −0.80 from the atoms' shifts. The harvesting figure e₃₁,f²/ε is up to 1.4 GPa, with the normal along c, where the film's relative permittivity is 7.4.", "In size, the largest longitudinal d is 2.1 pC/N, along (x, y, z) = (0.58, 0.58, 0.58). The largest voltage coefficient g of a plate with electrodes on its faces, which is d over the free crystal's permittivity, both along its normal, is 32.8 mV m/N, along (x, y, z) = (0.58, 0.58, 0.57). The largest shear coefficient of any cut is 7.2 pC/N in size, with the field along c, and the shear in the plane normal to the field. The crystal isn't polar, so an equal pressure on all sides gives no polarisation.", "The electrons' and the atoms' parts largely cancel, so e and the figures that follow from it are rough."]}, "run_times": {"this_property": ["r²SCAN DFPT Γ-point phonons, permittivity and Born charges with their ground state (8 atoms, 75 k-points, further k-points of its own for the field's response): 24 s on 4 vCPUs (AMD EPYC).", "r²SCAN single point with Berry-phase polarisation, 5 runs (8 atoms, 5×5×5 k-mesh): 9 to 12 s each on 4 vCPUs (AMD EPYC), summing to 53 s.", "Together these used 5.1 vCPU-minutes."]}}